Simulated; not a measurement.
{"property": "adsorption energy", "adsorbate": "SiMe4", "adsorbate_name": "tetramethylsilane", "adsorbate_formula": "C4H12Si", "surface": "bare bixbyite In₂O₃(111)", "series": ["Adsorption of trimethylsilyl compounds, Me3SiX, on bare bixbyite In₂O₃(111), changing the group X", "Adsorption of the methylchlorosilanes on bare bixbyite In₂O₃(111), changing the number of Cl", "Adsorption of the compounds SiX4 on bare bixbyite In₂O₃(111), changing the ligands", "Adsorption of SiMe4 on bare oxides, changing the oxide", "Adsorption of SiMe4 on bixbyite In₂O₃(111), changing how the surface is ended"], "definition": "The energy of the slab with one adsorbate, less those of the relaxed clean slab and the free adsorbate, so that a negative one means binding. It has no zero-point, thermal or spin–orbit term.", "method": "Plane-wave PAW DFT, with a dipole correction and Gaussian smearing of 0.01 eV, extrapolated to none. r²SCAN+rVV10 relaxed the slabs at a cutoff of 570 eV with the Γ point. rev-vdW-DF2, RPBE-D3, HSE06-D3 and ωB97M-V are self-consistent single points on those structures, at 510 eV (570 for ωB97M-V). D3 is the dftd3 library's, with zero damping for RPBE and Becke–Johnson damping for HSE06. The free adsorbate is in a box, at Γ, relaxed from a conformer that the learned potential OrbMol chose. The DFT code's cutoffs are the middle of a smooth edge, and its single points have its search for lower electronic states. The slab's runs have no spin, and that with the adsorbate was tested for a magnetic state.", "slab": "The slab was cut from the bulk crystal, with 3 trilayers, of which the lowest is held. Its back is bare and relaxed. Its cell has 72 O and 48 In, and one adsorbate on one side, which is 0.56 per nm².", "search": "The learned potential PET-MAD with D3 and another learned potential proposed poses from 240 starts and 48 further moves. DFT took a few steps in 13 trials, and went on to relax 6. The search was for the whole molecule, and didn't look for its reactions, whose products may lie much lower. Starts were put in contact, so a barrier may lie between the gas and a structure here.", "known_errors": "Against 25 measured energies of small molecules on bare MgO, TiO₂ and ZnO, r²SCAN+rVV10 passed our check. It missed them by 0.12 eV on average (20% of their mean), always binding too strongly, and changes between like cases by 0.08 eV (23%). The other methods' errors in the energies were 9% in rev-vdW-DF2, 17% in RPBE-D3, 24% in HSE06-D3 and 19% in ωB97M-V. None of those adsorbates had Si, so this case counts as unchecked. In 76 adsorptions of molecules on silicon and, less often, its oxide and nitride, mostly weak ones, the mean differences from our values corrected to CCSD(T) were 8% (0.05 eV) for r²SCAN+rVV10, 10% for rev-vdW-DF2, 12% for ωB97M-V, 15% for RPBE-D3 and 17% for HSE06-D3. In 70 random cases, two searches that were at least as thorough as this one differed by over 0.05 eV in five (by up to 1.2 eV, or about 50%), and in a sixth only one of them found a minimum with the molecule whole. So a lower structure is missed in a few per cent or more. In 25 cases, 1.3 to 2 times the area moved the energy by 0.02 eV on average (1%), and 0.19 at most. In 27 cases on nine crystalline faces, a slab half as thick again moved it by 0.01 eV on average (1%) and 0.08 at most, but on rutile TiO₂(110) the thickness moved it by up to 0.3 eV (12%).", "doubts": ["Some of these results are doubtful; see the notes after them."], "adsorption_energy_eV": {"r²SCAN+rVV10": -0.73, "rev-vdW-DF2": -0.54, "RPBE-D3": -0.61, "HSE06-D3": -0.81, "ωB97M-V": -0.75}, "agreement": "The 5 functionals agree on the sign. They span 0.27 eV, or 37% of r²SCAN+rVV10's value.", "product_from_another_start": {"about": "In r²SCAN+rVV10 this lay below the whole adsorbate only on the first mesh. The barrier to this wasn't calculated and may be high, and other products may lie lower.", "mesh": "This state may have a partly filled band, so it and the clean slab also had single points with a Γ-centred 3×3 mesh. Those raise its energy in r²SCAN+rVV10 by 0.77 eV (62% of the first value), and give the values here. A rise from filling a band belongs to this coverage, and would be smaller for a more dilute adsorbate.", "binding": "It is split into C3H9Si (bonded to the surface's O) and CH3 (bonded to the surface's O). Within the adsorbate 1 Si–C bond opened. Within the slab 2 In–O bonds opened.", "energy_from_the_same_zero_eV": {"r²SCAN+rVV10": -0.47, "rev-vdW-DF2": -0.9, "RPBE-D3": -0.77, "HSE06-D3": null, "ωB97M-V": null}, "why_null": {"HSE06-D3": "It was run only on the first mesh, which is too coarse for this state.", "ωB97M-V": "This state may have a partly filled band, which a hybrid with full exchange at long range doesn't suit."}, "the_same_on_the_first_mesh_which_is_too_coarse_eV": {"r²SCAN+rVV10": -1.24, "rev-vdW-DF2": -1.69, "RPBE-D3": -1.55, "HSE06-D3": -1.19, "ωB97M-V": null}}, "log10_of_the_desorption_rate_per_s": {"about": "Only an estimate, which takes the binding energy for the barrier. Its prefactor of 1e16 per second is assumed, and could be off by two or three powers of ten. Each 0.1 eV of error in the energy is about another, and r²SCAN+rVV10 mostly binds too strongly, so the true rate is probably higher, and may lie outside the range. A reaction may come first.", "150 °C": {"r²SCAN+rVV10": 7, "range_over_the_functionals": [6, 10]}, "300 °C": {"r²SCAN+rVV10": 10, "range_over_the_functionals": [9, 11]}}, "in_r²SCAN+rVV10": {"geometry": {"about": "A bond here is a distance within 0.4 Å of the sum of two covalent radii, or 0.3 Å with H.", "binding": "No atom of it is within bonding distance of the surface, and it has no ordinary hydrogen bond.", "pair_that_comes_nearest_to_a_bond_ang": {"adsorbate C to surface In": 3.11}, "height_of_its_lowest_C_over_the_outermost_O_ang": 1.46, "its_most_changed_bonds_free_and_adsorbed_ang": {"Si–C": [[1.873, 1.884], [1.872, 1.881], [1.873, 1.865], [1.873, 1.866]]}, "largest_move_in_the_slab_but_for_H_ang": {"O": 0.04}, "shortest_distance_to_its_periodic_images_ang": 9.56}, "parts_of_the_energy_eV": {"straining_the_slab": 0.01, "straining_the_adsorbate": 0.02, "joining_the_two_in_those_shapes": -0.76}, "rVV10's_term_within_the_whole_eV": -0.38, "bader_charges_e": {"net_on_the_adsorbate's_atoms": 0.01}, "dipole_of_the_free_adsorbate_debye": 0.0, "shift_of_the_vacuum_level_on_adsorption_eV": -0.32, "other_relaxed_structures_on_the_first_mesh": [{"binding": "No atom of it is within bonding distance of the surface, and it has no ordinary hydrogen bond.", "energy_from_the_same_zero_eV": -0.7}], "structure": {"about": "In Å, from the slab's nearest atom, with z along the outward normal.", "cell_ang": [[14.324, 0.0, 0.0], [-7.162, 12.405, 0.0], [0.0, 0.0, 29.0]], "adsorbate": ["Si -0.48 3.29 3.09", "C 1.07 3.95 2.27", "H 1.31 3.36 1.37", "H 1.94 3.89 2.93", "H 0.96 5.00 1.98", "C -0.35 1.44 3.28", "H 0.50 1.17 3.92", "H -1.25 1.03 3.74", "H -0.21 0.93 2.32", "C -0.72 4.13 4.74", "H 0.10 3.92 5.42", "H -1.64 3.80 5.22", "H -0.79 5.22 4.62", "C -1.94 3.70 1.97", "H -1.72 3.33 0.96", "H -2.12 4.78 1.92", "H -2.86 3.22 2.32"], "nearest_atoms_of_the_slab": ["O 0.00 0.00 0.00", "O -3.52 6.37 0.51", "O 0.03 2.59 -0.90", "O -3.19 2.50 -1.12", "O 0.06 6.61 0.01", "In -3.75 4.49 -0.43", "In -1.67 1.08 -0.62", "In 0.18 4.68 -0.83", "O -1.90 5.11 -1.35", "O 2.30 5.29 -0.89", "In 1.61 1.06 -0.84", "O -5.46 3.33 0.16", "O 3.48 1.98 -0.86", "In -1.90 7.26 -0.60", "In 4.03 4.12 -0.83", "In 1.83 7.51 -0.61", "O -3.41 -0.02 0.04"]}}, "orbital_levels_from_the_vacuum_eV": {"about": "A thin slab's edges differ from a thick crystal's, and may be those of either face. An empty level within 1.2 eV of the vacuum is left out.", "r²SCAN+rVV10": {"clean_slab_over_the_whole_zone": {"highest_filled": -6.5, "lowest_empty": -5.09}, "free_adsorbate": {"highest_filled": -7.26}, "with_the_adsorbate_on_the_mesh": {"highest_filled": -6.2, "lowest_empty": -4.75, "shares_of_those_on_the_adsorbate": [0.0, 0.02]}}, "HSE06": {"clean_slab_over_the_whole_zone": {"highest_filled": -7.18, "lowest_empty": -4.79}, "free_adsorbate": {"highest_filled": -7.92}, "with_the_adsorbate_on_the_mesh": {"highest_filled": -6.91, "lowest_empty": -4.48, "shares_of_those_on_the_adsorbate": [0.0, 0.02]}}}, "notes_on_the_results": {"doubts": ["In the product from another start the highest filled level lies on the slab, and in HSE06 is 1.9 eV above that of the clean one, when both are counted from the vacuum on the slab's far side. That is close to the clean one's gap on the relaxations' mesh (2.4 eV), given that a transfer of charge also shifts the bands. So electrons have probably gone into the slab's conduction band. That energy may then depend more than usual on the coverage and the functional, and a self-trapped state, which could be lower, wasn't searched for."]}, "runs_below": "They are those on the slab with its adsorbate, and any that ran out of memory. The references' had like inputs, and are left out with their warnings. The first steps were stopped after six on purpose, which the DFT code can call a failure.", "run_times": ["relaxations with a learned potential, and not DFT (137 atoms): 35 s on one shared H100.", "search for poses with the learned potential PET-MAD-S 1.6.0 and D3 (137 atoms): 1,236 s on 16 vCPUs (Intel Xeon).", "r²SCAN+rVV10 first steps from several poses in the DFT code, 4 runs (137 atoms): 266 to 841 s each on 8 vCPUs (AMD EPYC, Intel Xeon).", "r²SCAN+rVV10 relaxation, 6 runs (137 atoms): 178 to 2,606 s each on 8 vCPUs (AMD EPYC, Intel Xeon).", "r²SCAN+rVV10 single point, 4 runs (137 atoms): 141 to 349 s each on 16 vCPUs (Intel Xeon).", "rev-vdW-DF2 and RPBE single points, 2 runs (137 atoms): 69 to 88 s each on 8 vCPUs (AMD EPYC, Intel Xeon).", "HSE06 single point, 2 runs (137 atoms): 511 to 801 s each on 8 vCPUs (AMD EPYC, Intel Xeon).", "run in the DFT code that needed more memory, 2 runs: 853 to 1,747 s each on 8 vCPUs (AMD EPYC, Intel Xeon).", "ωB97M-V single point, 2 runs (137 atoms): 851 to 1,310 s each on 16 vCPUs (AMD EPYC).", "rev-vdW-DF2 single point (137 atoms): 92 s on 16 vCPUs (AMD EPYC).", "RPBE single point (137 atoms): 164 s on 16 vCPUs (Intel Xeon)."]}